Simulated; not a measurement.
{"formula": "TlAg2PbF8", "space_group": "P2/m", "property": "relaxed structure and formation energy", "method": {"name": "r²SCAN", "program": "dft", "known_error": "On oxides and halides in our tests, it missed measured formation enthalpies by 0.07 eV per atom and volumes by 1% on average. Its competing phases and elements may have used any of our builds. Put on one zero, their energies agreed within 0.13 meV per atom in nine of ten, but about one magnetic run in fifty ended in another state."}, "notes": ["A learned potential took the relaxation's first steps, and DFT finished it. No distortion of lower symmetry was looked for, except any that an order of spins or orbitals brings, so the crystal may be unstable against one.", "The values with spin–orbit coupling rest on a further run, with no atom moved and the spins started along c. All the others leave it out. In our tests on four compounds of Pb, formation energies lay 0.12 eV per atom below measured enthalpies on average without the coupling, and 0.03 below with it.", "The hull is built from a list of measured and predicted phases of these elements, in the same method. Most of those were relaxed by a learned potential and then loosely by DFT, which in a few left the potential's cell as it was.", "In our tests the cohesive energies of 22 transition metals missed by 0.4 eV per atom on average, and a compound carries its elements' errors in proportion.", "Without spin–orbit coupling, which lowers free atoms of Tl, Pb, Bi and Po, the cohesive energy is too high.", "The states at the Fermi level are averaged over about 0.1 eV.", "A label such as F1 counts that element's sites, in the structure's order.", "The formation energy is relative to hcp Tl, fcc Ag, fcc Pb and F₂ molecules.", "Our list of phases has no other structure of this formula, so none was compared.", "Without a U, r²SCAN can turn an insulating oxide or halide with moments into a metal.", "r²SCAN can give a metal moments that are too large, or that the real one lacks, and can choose the wrong order."], "caution": "Some of these results are doubtful; see the notes after them.", "structure": {"cell": {"a": 5.558, "b": 4.101, "c": 7.741, "beta": 93.87}, "sites": [["Tl", "1a", 0, 0, 0], ["Ag", "2n", 0.4966, 0.5, 0.2453], ["Pb", "1c", 0, 0, 0.5], ["F", "2m", 0.2404, 0, 0.2391], ["F", "2m", 0.244, 0, 0.79], ["F", "2n", 0.2327, 0.5, 0.0166], ["F", "2n", 0.2644, 0.5, 0.5186]], "relaxed_in": "r²SCAN", "before_relaxation": {"source": "a calculated one from the Alexandria database", "space_group": "P2/m", "cell": {"a": 5.671, "b": 4.169, "c": 7.901, "beta": 94.57}, "sites": [["Tl", "1a", 0, 0, 0], ["Ag", "2n", 0.4951, 0.5, 0.2445], ["Pb", "1c", 0, 0, 0.5], ["F", "2m", 0.24, 0, 0.243], ["F", "2m", 0.2401, 0, 0.7923], ["F", "2n", 0.2316, 0.5, 0.0195], ["F", "2n", 0.2599, 0.5, 0.5248]]}}, "values": {"formation_energy_eV_per_atom": -1.83, "energy_above_hull_meV_per_atom": 33, "cohesive_energy_eV_per_atom": 3.3, "band_gap_eV": 0.0, "states_at_fermi_level_per_eV_per_atom": 0.28, "unenhanced_sommerfeld_coefficient_mJ_per_K2_per_mol_of_atoms": 0.66, "density_g_per_cm3": 7.35, "volume_Å3_per_atom": 14.67, "magnetic_order": "ferromagnetic", "kind_of_order_is_decided_in_this_method": false, "net_moment_μB_per_formula_unit": 1.0, "formation_energy_with_spin_orbit_eV_per_atom": -1.787, "band_gap_with_spin_orbit_eV": 0.0, "states_at_fermi_level_with_spin_orbit_per_eV_per_atom": 0.29, "dimensions_of_bonding": 3, "is_polar": false, "nearest_neighbours_Å": {"Ag–F": 2.19, "Tl–F": 2.19, "Pb–F": 2.5}, "neighbours": {"Tl": "8 F (2 at 2.19, 2 at 2.21 and 4 at 2.42 Å) [TlF₈ cube]", "Ag": "8 F (2 at 2.19 to 2.22 and 6 at 2.50 to 2.60 Å, the nearest two 176° apart) [AgF₈ cube]", "Pb": "8 F (2 at 2.50, 4 at 2.52 and 2 at 2.54 Å) [PbF₈ cube]", "F1 and F2": "1 Tl at 2.19 to 2.21 Å, 2 Ag at 2.50 to 2.53 Å and 1 Pb at 2.50 to 2.54 Å", "F3": "2 Ag at 2.22 and 2.60 Å and 2 Tl at 2.42 Å", "F4": "2 Ag at 2.19 and 2.55 Å and 2 Pb at 2.52 Å"}, "shortest_distances_of_other_pairs_Å": {"Ag–Ag": 3.8, "Tl–Ag": 3.84, "Tl–Pb": 3.87, "Ag–Pb": 3.9}, "lowest_mixture_of_other_formulas": [{"formula": "TlAg2F5", "space_group": "Pnma", "share_of_atoms": 0.333, "formation_energy_eV_per_atom": -1.617, "structure_is_from": "Alexandria"}, {"formula": "Tl3Pb4F17", "space_group": "P1", "share_of_atoms": 0.333, "formation_energy_eV_per_atom": -2.325, "structure_is_by_analogy": true}, {"formula": "AgF2", "space_group": "Pbca", "share_of_atoms": 0.167, "formation_energy_eV_per_atom": -1.328, "structure_is_from": "the Materials Project"}, {"formula": "AgPbF4", "space_group": "I4/mcm", "share_of_atoms": 0.167, "formation_energy_eV_per_atom": -1.962, "structure_is_from": "Alexandria"}], "energy_above_that_mixture_meV_per_atom": 33}, "notes_on_the_results": {"notes": ["Through its 8 F, Tl shares edges with 2 Tl, 8 Ag and 2 Pb. Through its 8 F, Ag shares edges with 4 Tl, 4 Ag and 4 Pb. Through its 8 F, Pb shares edges with 2 Tl, 8 Ag and 2 Pb.", "The magnetic order is undecided, since the lowest states are too close to rank with confidence.", "Its Fermi level lies about 0.2 eV below a gap of about 1.2 eV, with 1 hole between them for every 12 atoms."]}, "run_times": {"relaxation_and_ground_state": ["The learned potential PET-MAD, first guess at the structure, which DFT may not use (12 atoms): 12 s on 4 vCPUs (AMD EPYC).", "r²SCAN single point, 2 runs (12 atoms): 18 s (144 k-points, light settings) and 30 s (48 k-points, spin-polarised) on 4 vCPUs (Intel Xeon).", "r²SCAN single point, 22 runs (spin-polarised, light settings): from 4 s (12 atoms, 160 k-points) to 45 s (48 atoms, 48 k-points) on 16 vCPUs, summing to 4.9 min.", "r²SCAN relaxation, 5 runs (spin-polarised): from 23 s (12 atoms, 600 k-points, 2 steps) to 94 s (24 atoms, 300 k-points, 6 steps) on 16 vCPUs, summing to 4.4 min.", "r²SCAN single point with band energies, 3 runs (12 atoms, 600 k-points, spin-polarised): from 20 s (bands at 43 k-points) to 47 s (bands at 344 k-points) on 16 vCPUs, summing to 1.9 min.", "r²SCAN single point with density of states (12 atoms, 120 k-points, 960-point k-mesh for the density of states, spin-polarised): 21 s on 16 vCPUs (Intel Xeon).", "r²SCAN+SOC single point with density of states (12 atoms, 120 k-points, 960-point k-mesh for the density of states): 79 s on 16 vCPUs (Intel Xeon).", "Together these used 3.5 vCPU-hours."]}}